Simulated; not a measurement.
{"formula": "K2GeAs2", "space_group": "Ibam", "property": "orbital make-up of the electronic states", "method": {"name": "r²SCAN+rVV10, with Löwdin's projections of the states", "program": "our DFT code", "known_error": "In our tests on 61 crystals, our DFT code and VASP agreed within 0.05 eV on a centre and 1 point on a share nine times in ten, but another choice of orbitals often changes a share by 10 to 60% of itself, and typically moves a centre by 0.1 eV, or by 0.3 for an early metal's d and 0.7 for a metal's p."}, "notes": ["Our DFT code projects the states on free atoms' orbitals, made orthogonal by Löwdin's method, and our own script averages over energy, so counts and shares are approximate.", "A shell's centre is the mean energy of the middle 80% of its filled states, over all its element's atoms, and its marks are the means around their 10% and 90% points. Its count includes its share of the bonds, so a formally empty shell has one too.", "Energies are from the valence-band top, and states are counted down to −17 eV. A shell may have gaps between its marks, so its centre is a mean and needn't be a level. Weight in a distant band can pull a mark far out, and the centre too.", "The shares of the highest filled and the lowest empty state are means over any states that are degenerate with them. Those within 0.3 eV can differ, since a flatter band nearby can outweigh that state.", "The rest of the states lies in shells that aren't named, such as most elements' outer s, or in no orbital, as between the atoms. Most metals' empty p shells aren't projected on, so their neighbours' counts and shares take in part of that weight."], "caution": "The crystal's structure or ground state is in some doubt; see the notes after the results.", "structure": {"cell": {"a": 6.957, "b": 13.291, "c": 6.528}, "sites": [["K", "8j", 0.1662, 0.3575, 0], ["Ge", "4a", 0, 0, 0.25], ["As", "8j", 0.1736, 0.1039, 0]], "relaxed_in": "r²SCAN+rVV10", "starting_structure": "a measured one from the Crystallography Open Database"}, "values": {"filled_shells": {"K 3p": {"electrons_per_atom": 6.0, "centre_eV": -14.53, "lower_mark_eV": -14.7, "upper_mark_eV": -14.4}, "Ge 4s": {"electrons_per_atom": 1.3, "centre_eV": -9.05, "lower_mark_eV": -12.7, "upper_mark_eV": -6.0}, "Ge 4p": {"electrons_per_atom": 2.5, "centre_eV": null, "lower_mark_eV": null, "upper_mark_eV": -1.7}, "As 4s": {"electrons_per_atom": 1.7, "centre_eV": -9.88, "lower_mark_eV": -12.3, "upper_mark_eV": -5.3}, "As 4p": {"electrons_per_atom": 4.0, "centre_eV": -1.83, "lower_mark_eV": -5.2, "upper_mark_eV": -0.4}}, "shares_within_0.3_eV_of_the_valence_band_top_percent": {"As 4p": 96, "the rest": 4}, "shares_within_0.3_eV_of_the_conduction_band_bottom_percent": {"As 4p": 48, "Ge 4s": 24, "Ge 4p": 4, "As 4s": 1, "the rest": 23}, "shares_of_the_highest_filled_state_percent": {"As 4p": 98, "the rest": 2}, "shares_of_the_lowest_empty_state_percent": {"As 4p": 42, "Ge 4s": 23, "Ge 4p": 5, "As 4s": 3, "the rest": 28}}, "ground_state": {"method": "r²SCAN+rVV10", "program": "our DFT code", "energy_above_hull_meV_per_atom": 0, "magnetic_order": "none"}, "notes_on_the_results": {"notes": ["Part of Ge 4p lies far down, among the s bands, which pull its lower mark down to −10.8 eV, and can pull its centre too, which comes out at −4.55 eV, so neither is given as a value.", "The highest energy at which K 3p holds most of the states is −14.43 eV, and the next band begins 1.55 eV above that.", "The remaining notes are on the crystal's structure and ground state.", "At its size, the gap in r²SCAN+rVV10 is typically 20 to 40% too narrow, by our tests, and can be under half the real one."]}, "run_times": {"this_property": ["Our DFT code, r²SCAN+rVV10 single point with density of states (10 atoms, 5×5×5 k-mesh, 10×10×10 k-mesh for the density of states): 35 s on 16 vCPUs (AMD EPYC)."]}}